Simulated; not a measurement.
{"material": "amorphous SiO₂/largely crystalline HfO₂ with an oxide layer of 75% Mo and 25% Pa", "family": "dipole layers between amorphous silica and largely crystalline hafnia", "design": {"dopant": "Pa", "codopant": "Mo", "share": 75}, "added_cations_1e14_per_cm2": {"Mo": 5.44, "Pa": 1.81}, "method": "Learned potentials made this structure. NEP89 quenched the two films, and PET-MAD relaxed them, and then, with every mass set to 25 u, melted the middle of the stack at 5000 K, held it at 3200 K for 4.5 ps, cooled it to 1400 K in 9 ps and then to 100 K, and relaxed it. r²SCAN at 500 eV (PAW, Γ point, dipole correction) then relaxed it for up to 12 steps, towards 0.12 eV/Å. Atoms tagged 0 stayed where the potentials put them, and those tagged 2 moved as one body. The undoped stacks' and crystalline oxides' values were calculated beforehand in the DFT code, with the same PAW files. A threshold shift is the vacuum step of a blank, which is the same stack with a layer of HfO₂, less this stack's.", "check_against_measurements": "This method missed its check: for six elements, differences between mean shifts were 0.32 V off, where 0.25 was allowed and predicting no change gives 0.44. That supports a large change's direction, and not its size. The other quantities are unchecked. No measured shift was compared for Mo. No measured shift was compared for Pa.", "limits": "There is no silicon channel, gate metal or fixed charge, and the layer was put at the interface by hand. The potentials have no explicit long-range electrostatics. PET-MAD's energies favour large dipoles more than r²SCAN's do, so it probably exaggerates differences between layers. The slab's free faces can set its gap. The melt's height is fixed by an assumed volume for each oxide, which the added thickness mostly repeats.", "note": "This is one small glass. Its step scatters from glass to glass by 0.6 to 1.2 V, depending on the layer, so only the mean of many is a prediction. A state's shares are as the DFT code divides it among the atoms, and another division would give other shares.", "zero_of_the_shifts": "The blank only adds HfO₂ to HfO₂, which should shift nothing, yet its vacuum step lies 0.26 ± 0.05 V from that of the stack with no layer, for an unknown cause. So the zero of these shifts is unsure by about that much, and those from the blank were mostly more negative than the measured ones. This layer's mean shift is negative from the blank and positive from the stack with no layer, so the calculation doesn't show which way it moves a threshold.", "threshold_shift_of_all_cells_V": {"mean": -0.238, "standard_error": 0.08, "cells": 124, "mean_from_the_stack_with_no_layer": 0.026}, "r2SCAN": {"vacuum_step_hafnia_less_silica_eV": -1.811, "slab_gap_eV": 2.319, "highest_filled_state_shares": {"Si": 0.0, "O": 0.95, "Hf": 0.04, "Mo": 0.01, "Pa": 0.01}, "lowest_empty_state_shares": {"Si": 0.0, "O": 0.35, "Hf": 0.02, "Mo": 0.45, "Pa": 0.19}, "threshold_shift_V": 0.21, "largest_force_left_eV_per_angstrom": 0.695, "dopants": {"Mo": {"effective_coordination_number": 3.94, "oxygen_bond_angstrom": 1.78, "share_of_its_oxygens_on_Si": 0.08, "share_of_its_oxygens_on_Hf": 0.46}, "Pa": {"effective_coordination_number": 6.89, "oxygen_bond_angstrom": 2.279, "share_of_its_oxygens_on_Si": 0.0, "share_of_its_oxygens_on_Hf": 0.71}}, "Si_O_Si_bridges": 47, "oxygens_on_one_Si": 2, "O_O_bonds": 0}, "structure_from_the_learned_potentials": {"cell_angstrom": [10.5, 10.5, 31.0], "elements": "Si Si Si Si O Si O O O O O O O O Si O Si O O O O Si Si O Si O Si Si O Si O Si O O Si O O Si Si O Si O O O Si O Si O O O O O O O O Si O O O Si O O O O O O Si O O O Si O O O O Hf Hf Hf O O Hf O Hf O Hf O O Hf O O Hf Hf O O Hf Hf O O Hf Hf O O O O Hf O O Hf O Hf O O Hf O O O O O O O Hf O O O O Hf Hf O O O O O Hf Hf O O O O O O O O Hf Hf O O O Mo Mo O O Mo O O O Pa O Mo O O Mo O O O Pa O O O O O O O O O Mo", "tags": "1011010101001010100110011001000000101001000111001101111100101101010111101222222221111221111221211111112211122121212122121112112122111222121222221111111111111111111111111111111", "positions_angstrom": [[5.3, 9.695, 12.858], [0.029, 0.477, 6.437], [4.272, 1.152, 11.125], [1.384, 1.083, 10.104], [0.359, 4.674, 5.798], [9.28, 2.481, 11.219], [9.82, 3.483, 7.82], [8.588, 1.159, 11.882], [0.684, 6.24, 8.008], [6.796, 9.629, 12.177], [0.181, 1.954, 5.786], [3.672, 9.9, 8.089], [10.184, 7.56, 10.258], [10.15, 7.222, 5.809], [4.433, 3.856, 9.753], [7.643, 7.976, 5.887], [10.308, 6.203, 9.362], [6.54, 6.491, 7.685], [8.519, 3.264, 5.517], [4.892, 10.468, 10.188], [1.35, 8.304, 12.251], [5.299, 6.483, 8.697], [2.772, 0.63, 7.488], [1.297, 4.543, 12.635], [8.251, 10.078, 11.59], [7.267, 3.893, 7.739], [9.726, 9.904, 8.958], [1.988, 5.054, 11.24], [4.418, 3.445, 8.188], [9.18, 8.419, 6.313], [9.658, 9.838, 5.638], [4.358, 3.107, 6.618], [4.987, 6.878, 5.606], [2.139, 1.494, 8.716], [10.232, 4.859, 12.982], [1.559, 10.446, 6.646], [4.212, 8.582, 12.309], [0.732, 6.16, 6.378], [6.57, 6.749, 6.097], [5.253, 7.986, 9.312], [3.713, 6.039, 6.269], [9.44, 8.628, 7.932], [3.912, 6.239, 7.873], [4.923, 2.564, 10.631], [4.2, 9.213, 9.438], [2.879, 6.374, 11.534], [8.556, 4.02, 8.694], [9.779, 0.637, 7.882], [4.743, 0.706, 12.603], [2.943, 4.943, 14.71], [2.232, 6.563, 5.876], [0.276, 2.12, 10.668], [5.323, 5.249, 9.792], [9.322, 9.041, 12.265], [8.394, 3.07, 9.985], [10.333, 7.84, 11.88], [7.074, 5.351, 5.446], [8.817, 5.601, 9.017], [9.342, 3.711, 12.271], [9.993, 3.36, 6.209], [0.662, 5.217, 10.314], [2.636, 1.048, 11.141], [3.708, 4.437, 5.921], [0.588, 10.164, 9.838], [3.584, 1.677, 6.529], [9.93, 6.43, 12.621], [7.146, 3.866, 6.115], [2.964, 4.084, 10.409], [2.881, 8.622, 10.161], [8.445, 9.943, 9.965], [2.838, 7.99, 11.654], [5.812, 2.971, 5.884], [5.059, 0.91, 19.262], [0.784, 6.673, 25.501], [7.788, 6.673, 25.494], [4.288, 0.054, 24.023], [6.037, 2.719, 25.124], [7.787, 0.056, 24.025], [6.037, 4.189, 23.731], [9.539, 6.718, 23.538], [9.536, 2.718, 25.13], [2.087, 6.386, 16.978], [2.513, 8.558, 21.69], [5.343, 9.956, 16.916], [9.048, 2.809, 21.644], [6.038, 6.717, 23.538], [9.538, 4.19, 23.74], [4.509, 9.458, 18.761], [4.923, 6.996, 16.128], [4.29, 5.135, 21.914], [5.859, 0.911, 21.134], [7.788, 5.304, 24.021], [7.783, 3.866, 25.551], [5.71, 4.289, 19.189], [0.787, 5.306, 24.026], [6.166, 7.818, 21.557], [2.766, 9.335, 19.834], [5.913, 9.383, 20.338], [5.747, 6.074, 18.048], [4.353, 2.799, 18.664], [0.708, 5.388, 22.019], [5.781, 1.974, 14.821], [2.534, 1.47, 23.541], [2.536, 9.442, 23.74], [9.658, 6.226, 21.062], [1.169, 10.457, 21.87], [3.08, 8.931, 17.223], [0.785, 0.056, 24.027], [6.039, 1.466, 23.541], [2.564, 1.454, 21.23], [2.533, 6.72, 23.543], [0.357, 8.017, 21.355], [4.287, 5.305, 24.022], [3.952, 1.785, 16.886], [4.289, 6.671, 25.496], [4.121, 0.236, 21.944], [9.536, 9.441, 23.735], [4.288, 3.864, 25.549], [4.446, 2.629, 20.934], [6.038, 9.438, 23.734], [6.014, 4.437, 21.125], [9.596, 4.011, 20.214], [7.124, 2.628, 21.185], [0.786, 1.424, 25.502], [8.278, 7.976, 21.509], [1.939, 7.45, 18.715], [2.537, 2.718, 25.127], [2.666, 6.918, 20.557], [7.786, 9.115, 25.551], [0.784, 9.116, 25.552], [7.928, 5.068, 21.912], [1.428, 3.074, 21.264], [2.416, 4.984, 20.997], [2.536, 7.969, 25.128], [4.288, 9.113, 25.55], [0.787, 3.866, 25.554], [7.732, 0.132, 21.913], [7.787, 1.423, 25.5], [9.611, 6.595, 16.687], [4.286, 1.422, 25.496], [2.537, 4.191, 23.738], [9.536, 1.469, 23.544], [6.037, 7.967, 25.124], [9.536, 7.967, 25.124], [9.767, 4.707, 14.56], [7.242, 5.212, 16.442], [7.185, 7.577, 17.599], [8.849, 8.127, 18.042], [4.182, 8.54, 15.732], [9.759, 1.33, 20.557], [4.45, 7.394, 18.678], [5.664, 1.351, 16.378], [9.445, 9.147, 16.488], [4.337, 8.143, 22.177], [2.3, 1.701, 19.24], [0.69, 3.145, 18.882], [10.26, 1.325, 17.8], [9.45, 0.496, 16.404], [5.351, 9.422, 14.458], [10.164, 0.992, 14.96], [8.968, 5.06, 16.211], [4.429, 4.592, 17.134], [2.864, 4.18, 19.211], [8.913, 6.772, 19.248], [9.521, 9.685, 20.994], [7.729, 0.819, 16.311], [2.925, 8.219, 14.664], [6.251, 6.357, 20.262], [9.468, 3.887, 17.394], [0.242, 8.432, 18.638], [1.61, 3.565, 16.838], [0.839, 5.712, 19.474], [6.27, 2.52, 17.55], [8.398, 9.564, 19.003], [2.787, 4.853, 16.375]]}, "structure_after_r2SCAN": {"cell_angstrom": [10.5, 10.5, 31.0], "elements": "Si Si Si Si O Si O O O O O O O O Si O Si O O O O Si Si O Si O Si Si O Si O Si O O Si O O Si Si O Si O O O Si O Si O O O O O O O O Si O O O Si O O O O O O Si O O O Si O O O O Hf Hf Hf O O Hf O Hf O Hf O O Hf O O Hf Hf O O Hf Hf O O Hf Hf O O O O Hf O O Hf O Hf O O Hf O O O O O O O Hf O O O O Hf Hf O O O O O Hf Hf O O O O O O O O Hf Hf O O O Mo Mo O O Mo O O O Pa O Mo O O Mo O O O Pa O O O O O O O O O Mo", "tags": "1011010101001010100110011001000000101001000111001101111100101101010111101222222221111221111221211111112211122121212122121112112122111222121222221111111111111111111111111111111", "positions_angstrom": [[5.367, 9.76, 12.842], [0.029, 0.477, 6.437], [4.293, 1.177, 11.129], [1.402, 1.082, 10.108], [0.359, 4.674, 5.798], [9.341, 2.507, 11.24], [9.82, 3.483, 7.82], [8.67, 1.165, 11.891], [0.684, 6.24, 8.008], [6.827, 9.659, 12.114], [0.181, 1.954, 5.786], [3.672, 9.9, 8.089], [10.201, 7.541, 10.298], [10.15, 7.222, 5.809], [4.472, 3.867, 9.737], [7.643, 7.976, 5.887], [10.316, 6.198, 9.37], [6.54, 6.491, 7.685], [8.519, 3.264, 5.517], [4.917, 10.485, 10.199], [1.391, 8.307, 12.302], [5.299, 6.483, 8.697], [2.772, 0.63, 7.488], [1.489, 4.56, 12.618], [8.304, 10.091, 11.592], [7.267, 3.893, 7.739], [9.726, 9.904, 8.958], [2.069, 5.1, 11.193], [4.418, 3.445, 8.188], [9.18, 8.419, 6.313], [9.658, 9.838, 5.638], [4.358, 3.107, 6.618], [4.987, 6.878, 5.606], [2.139, 1.494, 8.716], [10.434, 4.836, 13.001], [1.559, 10.446, 6.646], [4.217, 8.655, 12.401], [0.732, 6.16, 6.378], [6.57, 6.749, 6.097], [5.238, 7.987, 9.319], [3.713, 6.039, 6.269], [9.44, 8.628, 7.932], [3.912, 6.239, 7.873], [4.94, 2.587, 10.635], [4.215, 9.238, 9.442], [2.946, 6.431, 11.481], [8.556, 4.02, 8.694], [9.779, 0.637, 7.882], [4.792, 0.765, 12.613], [3.911, 4.885, 14.842], [2.232, 6.563, 5.876], [0.319, 2.14, 10.666], [5.369, 5.25, 9.783], [9.346, 9.022, 12.28], [8.432, 3.098, 10.018], [10.376, 7.823, 11.917], [7.074, 5.351, 5.446], [8.817, 5.601, 9.017], [9.478, 3.728, 12.307], [9.993, 3.36, 6.209], [0.691, 5.232, 10.333], [2.661, 1.051, 11.14], [3.708, 4.437, 5.921], [0.587, 10.169, 9.845], [3.584, 1.677, 6.529], [10.05, 6.405, 12.701], [7.146, 3.866, 6.115], [2.996, 4.126, 10.335], [2.903, 8.701, 10.211], [8.464, 9.945, 9.972], [2.878, 8.037, 11.685], [5.812, 2.971, 5.884], [6.35, 0.897, 19.263], [2.194, 6.704, 25.535], [9.198, 6.704, 25.528], [5.697, 0.085, 24.057], [7.446, 2.75, 25.158], [9.197, 0.087, 24.059], [7.447, 4.22, 23.765], [10.949, 6.749, 23.572], [10.946, 2.749, 25.164], [3.237, 6.364, 17.175], [3.917, 8.44, 21.812], [6.529, 9.893, 16.939], [10.321, 2.41, 21.647], [7.448, 6.748, 23.572], [10.948, 4.221, 23.773], [5.766, 9.446, 18.805], [6.005, 7.058, 16.171], [5.665, 5.094, 21.945], [7.218, 0.916, 21.104], [9.197, 5.335, 24.054], [9.193, 3.897, 25.585], [6.909, 4.313, 19.208], [2.197, 5.337, 24.06], [7.568, 7.81, 21.571], [4.097, 9.321, 20.007], [7.244, 9.397, 20.378], [6.857, 6.082, 18.086], [5.613, 2.785, 18.666], [2.153, 5.356, 22.072], [6.891, 1.604, 14.766], [3.944, 1.501, 23.575], [3.946, 9.473, 23.774], [11.06, 6.054, 21.085], [2.496, 10.417, 21.931], [4.129, 8.977, 17.358], [2.195, 0.087, 24.06], [7.449, 1.498, 23.574], [3.938, 1.373, 21.259], [3.943, 6.752, 23.576], [1.765, 7.922, 21.444], [5.697, 5.336, 24.056], [5.077, 1.748, 16.914], [5.698, 6.702, 25.53], [5.546, 0.257, 21.998], [10.946, 9.472, 23.768], [5.698, 3.895, 25.583], [5.706, 2.603, 20.9], [7.448, 9.47, 23.768], [7.391, 4.493, 21.118], [10.931, 3.907, 20.472], [8.408, 2.67, 21.083], [2.196, 1.455, 25.535], [9.623, 8.133, 21.588], [3.101, 7.454, 18.908], [3.947, 2.749, 25.16], [4.033, 6.824, 20.64], [9.195, 9.146, 25.585], [2.194, 9.147, 25.586], [9.188, 5.247, 21.936], [2.808, 2.984, 21.305], [3.797, 4.866, 21.037], [3.946, 8.0, 25.162], [5.697, 9.144, 25.584], [2.197, 3.898, 25.588], [9.291, 0.393, 21.877], [9.197, 1.455, 25.534], [10.717, 6.538, 16.765], [5.696, 1.453, 25.529], [3.947, 4.222, 23.771], [10.946, 1.5, 23.578], [7.447, 7.998, 25.158], [10.946, 7.999, 25.158], [10.26, 4.594, 14.616], [8.299, 5.206, 16.734], [8.325, 7.621, 17.698], [9.985, 8.104, 18.115], [4.925, 8.404, 15.786], [11.273, 1.312, 20.349], [5.597, 7.425, 18.734], [6.754, 1.224, 16.404], [10.702, 9.076, 16.592], [5.76, 8.152, 22.256], [3.545, 1.572, 19.273], [1.901, 2.904, 18.98], [11.531, 1.314, 17.676], [10.629, 0.414, 16.378], [5.6, 9.539, 14.438], [11.261, 0.827, 14.872], [9.997, 4.991, 16.415], [5.556, 4.579, 17.161], [4.011, 4.097, 19.188], [10.15, 6.819, 19.356], [11.03, 9.53, 20.884], [8.924, 0.77, 16.384], [3.636, 7.762, 14.929], [7.518, 6.404, 20.214], [10.62, 3.856, 17.581], [1.449, 8.595, 18.935], [2.689, 3.535, 16.955], [2.038, 5.777, 19.588], [7.405, 2.507, 17.473], [9.606, 9.559, 19.066], [3.864, 4.82, 16.512]]}, "run_times": ["melt and quench of 2 cells with the learned potential PET-MAD, 64 runs (175 atoms): 2,319 to 5,600 s each on 4 vCPUs (AMD EPYC, Intel Xeon).", "r²SCAN relaxation, 127 runs (175 atoms): 278 to 2,631 s each on 16 vCPUs (AMD EPYC, Intel Xeon).", "HSE06 single point, 4 runs (175 atoms): 526 to 1,227 s each on 16 vCPUs (AMD EPYC, Intel Xeon)."]}